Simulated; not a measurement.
{"formula": "GdYbRh2B2N2", "space_group": "P4mm", "property": "electric field gradients and quadrupole couplings", "method": {"name": "r²SCAN", "program": "dft", "known_error": "In our tests on 74 crystals, none a known magnet or with a U, 83 quadrupole couplings lay typically 10% from the measured ones, but small ones can be far off, and in four salts with nearly degenerate d orbitals Fe's Mössbauer splittings were mostly 1.6 to 3 times too large."}, "notes": ["The gradients are for atoms at rest. Vzz is the tensor's principal value of largest size. A coupling is the size of eQVzz/h, for the isotope's tabulated quadrupole moment Q (Stone, IAEA, INDC(NDS)-0833, 2021). A site's number counts its element's sites in the structure's order.", "Spin–orbit coupling is left out, which can move the gradients at and beside Gd and Yb. In our tests it moved some heavy elements' by next to nothing, and Bi's in Bi₂Se₃ by over half.", "The gradient at Gd is less sure than the known error says: in our tests on three metals, Gd's was 0.4 to 1.6 times the measured one.", "The gradients are those of the magnetic state, whose order, uneven filling of the orbitals or slight distortion can give a site a gradient or an asymmetry that the structure's symmetry forbids. Where it makes a site's atoms differ, the largest is given. An NQR line leaves out the hyperfine field of that order, which would split it.", "The remaining notes are on the crystal's structure and ground state.", "r²SCAN binds trivalent Yb too weakly, by about 0.6 eV for each Yb atom beyond its usual error, and divalent YbCl₂ by 0.4, in our tests against measurement. It also puts Yb's filled 4f levels too high, which narrows the gap of a compound of divalent Yb or closes it.", "r²SCAN can give a metal moments that are too large, or that the real one lacks, and can choose the wrong order."], "caution": "Some of these results are doubtful; see the notes after them.", "structure": {"cell": {"a": 3.714, "c": 7.406}, "sites": [["Gd", "1a", 0, 0, 0], ["Yb", "1b", 0.5, 0.5, 0.3282], ["Rh", "2c", 0.5, 0, 0.6641], ["B", "1a", 0, 0, 0.5078], ["B", "1b", 0.5, 0.5, 0.8205], ["N", "1a", 0, 0, 0.3129], ["N", "1b", 0.5, 0.5, 0.0178]], "relaxed_in": "r²SCAN", "starting_structure": "a calculated one from the Open Quantum Materials Database"}, "values": {"sites": {"Gd": {"Vzz_1e21_V_per_m2": -19.2, "asymmetry": 0.0, "isotope": "155Gd", "quadrupole_coupling_size_MHz": 590, "highest_NQR_line_MHz": 295}, "Yb": {"Vzz_1e21_V_per_m2": null}, "Rh": {"Vzz_1e21_V_per_m2": 17.1, "asymmetry": 0.04}, "B1": {"Vzz_1e21_V_per_m2": -1.63, "asymmetry": 0.01, "Vzz_axis": "along c (towards a neighbouring N)", "isotope": "11B", "quadrupole_coupling_size_MHz": 1.6, "highest_NQR_line_MHz": 0.798}, "B2": {"Vzz_1e21_V_per_m2": -1.49, "asymmetry": 0.01, "Vzz_axis": "along c (towards a neighbouring N)", "isotope": "11B", "quadrupole_coupling_size_MHz": 1.46, "highest_NQR_line_MHz": 0.73}, "N1": {"Vzz_1e21_V_per_m2": -1.8, "asymmetry": 0.06, "isotope": "14N", "quadrupole_coupling_size_MHz": 0.887, "highest_NQR_line_MHz": 0.678}, "N2": {"Vzz_1e21_V_per_m2": -1.46, "asymmetry": 0.05, "isotope": "14N", "quadrupole_coupling_size_MHz": 0.722, "highest_NQR_line_MHz": 0.551}}}, "ground_state": {"method": "r²SCAN", "program": "dft", "energy_above_hull_meV_per_atom": 0, "magnetic_order": "antiferromagnetic"}, "notes_on_the_results": {"notes": ["In 10²¹ V/m², Vzz comes out as −16.7 (asymmetry 0.04) at Yb. That isn't given as a value, since the f shell may be partly filled, and this calculation can't be relied on for which of its orbitals are filled.", "By Löwdin's projections, B1's p orbital along the axis of Vzz holds 0.85 electrons, and the two across it 0.77 each on average; B2's p orbital along the axis of Vzz holds 0.85 electrons, and the two across it 0.78 each on average. These counts move charge from anions to cations, so they compare only between sites with like neighbours, and to about 0.03 electron. In our tests an imbalance of under 0.2 electron followed the gradient poorly.", "At Gd, Rh, N1 and N2, a coarser mesh of k-points may change the gradient by up to a quarter, or by 0.04 × 10²¹ V/m² where it is small.", "The remaining notes are on the crystal's structure and ground state.", "Spin–orbit coupling takes the ground state's density of states at the Fermi level from 0.67 to 0.81 per eV per atom."]}, "run_times": {"this_property": ["r²SCAN single point with electric field gradients, 2 runs (16 atoms, spin-polarised): 7.3 min (450 k-points) and 13 min (864 k-points) on 16 vCPUs (Intel Xeon).", "r²SCAN single point, with its SCF unconverged (16 atoms, 500 k-points, spin-polarised): 7.4 min on 16 vCPUs (AMD EPYC).", "r²SCAN single point (16 atoms, 500 k-points, spin-polarised): 7.5 min on 32 vCPUs (Intel Xeon).", "Together these used 11 vCPU-hours."]}}